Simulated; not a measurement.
{"formula": "SnGeS4", "space_group": "C2/m", "property": "electric field gradients and quadrupole couplings", "method": {"name": "r²SCAN+rVV10", "program": "dft", "known_error": "In our tests on 74 crystals, 83 quadrupole couplings of various elements lay typically 10% from the measured ones, and within 25% four times in five, though small ones can be far off."}, "notes": ["The gradients are for atoms at rest. Vzz is the tensor's principal value of largest size. A coupling is the size of eQVzz/h, for the isotope's tabulated quadrupole moment Q (Stone, IAEA, INDC(NDS)-0833, 2021). A site's number counts its element's sites in the structure's order.", "Spin–orbit coupling is left out, which can move the gradients at and beside Sn. In our tests it moved some heavy elements' by next to nothing, and Bi's in Bi₂Se₃ by over half.", "The remaining notes are on the crystal's structure and ground state.", "The gap in r²SCAN+rVV10 is typically 20 to 30% too narrow, by our tests."], "caution": "Some of these results are doubtful; see the notes after them.", "values": {"sites": {"Sn": {"Vzz_1e21_V_per_m2": 0.97, "asymmetry": 0.84}, "Ge": {"Vzz_1e21_V_per_m2": -1.19, "asymmetry": 0.27, "isotope": "73Ge", "quadrupole_coupling_size_MHz": 5.62, "highest_NQR_line_MHz": 0.932}, "S1": {"Vzz_1e21_V_per_m2": -6.1, "asymmetry": 0.58, "Vzz_axis": "at 60° to its shortest bond (to Ge)", "isotope": "33S", "quadrupole_coupling_size_MHz": 10.2, "highest_NQR_line_MHz": 5.41}, "S2": {"Vzz_1e21_V_per_m2": 4.83, "asymmetry": 0.87, "Vzz_axis": "at 27° to its shortest bond (to Ge)", "isotope": "33S", "quadrupole_coupling_size_MHz": 8.11, "highest_NQR_line_MHz": 4.53}}}, "structure": {"cell": {"a": 13.378, "b": 3.539, "c": 6.142, "beta": 117.66}, "sites": [["Sn", "2a", 0, 0, 0], ["Ge", "2d", 0, 0.5, 0.5], ["S", "4i", 0.119, 0, 0.467], ["S", "4i", 0.3789, 0, 0.0609]], "relaxed_in": "r²SCAN+rVV10", "starting_structure": "a calculated one from the Alexandria database"}, "ground_state": {"method": "r²SCAN+rVV10", "program": "dft", "energy_above_hull_meV_per_atom": 82, "magnetic_order": "none"}, "notes_on_the_results": {"notes": ["By Löwdin's projections, S1's p orbital along the axis of Vzz holds 1.62 electrons, and the two across it 1.43 each on average; S2's p orbital along the axis of Vzz holds 1.40 electrons, and the two across it 1.55 each on average. These counts move charge from anions to cations, so they compare only between sites with like neighbours, and to about 0.03 electron. In our tests an imbalance of under 0.2 electron followed the gradient poorly.", "Where the asymmetry is near 1, Vzz's sign and axis say little."]}, "run_times": {"this_property": ["r²SCAN+rVV10 single point with electric field gradients (6 atoms, 288 k-points): 12 s on 4 vCPUs (AMD EPYC).", "r²SCAN+rVV10 single point (6 atoms, 288 k-points): 13 s on 4 vCPUs (AMD EPYC).", "Together these used 1.7 vCPU-minutes."]}}